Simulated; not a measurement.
{"series": "Guests making the same hops into vacancies of amorphous Ta₅₀N₃₂O₁₈, in which only the guest changes", "guest": "Hf", "host": "amorphous Ta₅₀N₃₂O₁₈", "what": "One Hf atom on a site of Ta, hopping into a vacancy of that site's element beside it. A real glass needn't diffuse by vacancies, which can close up, above all when it's warm.", "method": "Plane-wave PAW DFT in our DFT code, in neutral cells at the host's own lattice, with a Gaussian smearing of 0.1 eV and no vibrational terms. r²SCAN relaxed the atoms to about 0.025 eV/Å, and ran climbing-image elastic bands to 0.06, at the one k-point (¼, ¼, ¼) and without the program's default test that a top has only one unstable direction. Its energies are single points with a search for lower electronic states, on a shifted 2×2×2 mesh, with a smooth cutoff centred on 540 eV, and are extrapolated to no smearing. PBEsol and RPBE have the same structures, scaled to the host's volume in that functional, with no relaxation or search of their own, so a very low barrier can come out negative. They start from r²SCAN's state, or for a foreign guest from V to Ni afresh, with a moment on it.", "search": "The learned potential PET-MAD-S 1.6 tried 24 random vacancies, each with up to three of its nearest like atoms. 22 stayed open at both ends of a hop with a barrier, and each took its easiest such hop. r²SCAN ran 12 of them for the host's own atom, and these are among those that it confirmed. So they aren't a fair sample of all its sites, and probably favour that atom over a guest. A guest starts from that atom's band. The potential also relaxed three bowed paths for it, and r²SCAN ran the lowest that went another way, if that was about as low. Other neighbours' hops, and the vacancy's way back round the guest, weren't tried.", "definitions": "The substitution energy is that of exchanging a host atom for the guest, with both elements as reservoirs. It and the binding count from any lower state to which the host relaxed once its atom was put back (host_settled_by_eV). A vacancy's formation energy is against its own element too. The binding is positive where the guest makes the vacancy cheaper to form. The barrier is the path's top over its start. The activation over the host's own atom is the guest's barrier, less that atom's on the same hop and less the binding. An element's reference is its crystal, relaxed in each functional: hexagonal close-packed Hf; body-centred cubic Ta. A rate is (kT/h) exp(−barrier/kT), with that prefactor assumed, for a guest that is already at the start. It ignores the hop back, and so is no rate of diffusion. Neighbours lie within 0.45 Å of the sum of the two covalent radii. Charges and volumes are Bader's, and are null where the program warned of unstable basins at or beside the guest, and for Be, whose charges proved erratic. Moments are Hirshfeld's, and in a host that is otherwise no magnet a small one on the cell alone may be an artefact. atoms_near lists those within 3.6 Å of the guest, by their x, y and z from it in Å. band is at the one k-point, and gives each image's distance of the guest from its start in Å, and its energy in eV. Of the other bands, an unfinished one was usually stopped as too high, so its top is no saddle, and one to no well ends under 0.05 eV below its top. band's_warnings are the program's own codes. estimated_change_at_a_relaxed_volume_eV comes from the pressures and the bulk modulus, and isn't included in any value.", "lab_check": "This sort of host hasn't been checked. In metallic glasses, changes between guests in the main method's mean activation over the host's own atom missed those in measured activation energies of diffusion by 105% of their size.", "known_errors": "Sites differ, and one guest's barriers in one host scatter by a median 60% of their mean. A missed path leaves a barrier too high. Twice as many bowed paths from another seed moved 48 barriers by a mean of 0.000 eV (0.0% of their mean size). Going from the one k-point to the mesh moved 1309 barriers of voids and vacancies by a mean of 0.05 eV (5% of their mean size), and a 3×3×3 mesh then moved 16 voids' barriers by a mean of 0.02 eV (1% of their mean size). VASP's r²SCAN, on the same structures, differed from 23 barriers by a mean of 0.005 eV (0.5% of their mean size). The test of a top's order left 13 voids' barriers unchanged, 12 of them in metallic glasses. Three more, in trial cells of nitrides, gave no comparison, as the repeat found a lower start. No larger cell was tried.", "the_host": {"cells": "3 periodic cells with no surface, chosen from four or five for a low energy and no strong Bragg peak, though so small a cell can be partly ordered or demixed. Learned potentials quenched them from the melt (NEP89, under 1 GPa, at about 100 and 600 K/ps; PET-MAD-S 1.6 at about 300 K/ps), with springs to keep hot anions from pairing. The learned PET-MAD-S 1.6 annealed each briefly and kept whichever of 410 or more local disturbances, swaps of unlike atoms among them, lowered it, and r²SCAN relaxed it to about zero stress. Such a glass can still settle further, and a deposited film can be more porous, less pure or crystalline.", "atoms_in_a_cell": {"N": 36, "O": 20, "Ta": 56}, "in_r²SCAN_without_spin": {"density_g_cm3": 13.16, "one_cell's_rough_bulk_modulus_GPa": 230, "states_at_the_Fermi_level_per_eV_and_atom": 0.28, "mean_Bader_charges_e": {"N": -1.71, "O": -1.29, "Ta": 1.56}}}, "over_the_hops": {"on_Ta_sites": {"substitution_energy_eV": {"count": 4, "mean": {"r²SCAN": -0.72, "PBEsol": -0.66, "RPBE": -0.61}, "r²SCAN's_range": [-1.08, -0.41], "r²SCAN's_standard_error": 0.15, "methods'_agreement_beyond_0.05_eV": {"on_each_member's_sign": {"agree": 4, "disagree": 0}, "on_each_pair's_order": {"agree": 6, "disagree": 0}}}, "binding_to_the_vacancy_eV": {"count": 3, "mean": {"r²SCAN": 0.26, "PBEsol": 0.2, "RPBE": 0.16}, "r²SCAN's_range": [0.13, 0.35], "r²SCAN's_standard_error": 0.06, "methods'_agreement_beyond_0.05_eV": {"on_each_member's_sign": {"agree": 2, "disagree": 1}, "on_each_pair's_order": {"agree": 2, "disagree": 1}}}, "barrier_eV": {"count": 4, "mean": {"r²SCAN": 0.94, "PBEsol": 0.93, "RPBE": 0.83}, "r²SCAN's_range": [0.32, 1.35], "r²SCAN's_standard_error": 0.22, "methods'_agreement_beyond_0.05_eV": {"on_each_member's_sign": {"agree": 4, "disagree": 0}, "on_each_pair's_order": {"agree": 4, "disagree": 2}}}, "activation_over_the_host's_own_atom_eV": {"count": 3, "mean": {"r²SCAN": -0.87, "PBEsol": -0.81, "RPBE": -0.87}, "r²SCAN's_range": [-1.03, -0.76], "r²SCAN's_standard_error": 0.08, "methods'_agreement_beyond_0.05_eV": {"on_each_member's_sign": {"agree": 3, "disagree": 0}, "on_each_pair's_order": {"agree": 2, "disagree": 0, "too_close_to_tell": 1}}}}}, "hops": [{"hop": 1, "cell": 1, "between_sites_of": "Ta", "barrier_eV": {"r²SCAN": 1.35, "PBEsol": 1.47, "RPBE": 1.04}, "end_over_start_eV": {"r²SCAN": -0.46, "PBEsol": -0.17, "RPBE": -0.28}, "substitution_energy_eV": {"r²SCAN": -1.08, "PBEsol": -1.02, "RPBE": -0.94}, "binding_to_the_vacancy_eV": {"r²SCAN": 0.29, "PBEsol": 0.24, "RPBE": 0.32}, "activation_over_the_host's_own_atom_eV": {"r²SCAN": -1.03, "PBEsol": -0.91, "RPBE": -1.08}, "barrier_of_the_host's_own_atom_eV": {"r²SCAN": 2.1, "PBEsol": 2.14, "RPBE": 1.8}, "vacancy's_formation_energy_with_no_guest_eV": {"r²SCAN": 0.29, "PBEsol": 0.33, "RPBE": -0.15}, "log10_of_the_hop's_rate_per_s": {"100 °C": {"r²SCAN": -5.4, "PBEsol": -7.0}, "400 °C": {"r²SCAN": 3.0, "PBEsol": 2.1, "RPBE": 5.3, "spread": 3.2}}, "in_r²SCAN": {"with_no_vacancy": {"distance_from_the_site_Å": 0.1, "neighbours": {"N": {"count": 5, "shortest_Å": 2.08, "mean_Å": 2.22}, "Ta": {"count": 13, "shortest_Å": 2.9, "mean_Å": 3.29}}, "charge_e": 1.88, "volume_Å³": 11.9, "moment_μB": 0.0}, "at_the_start": {"neighbours": {"N": {"count": 5, "shortest_Å": 2.08, "mean_Å": 2.23}, "Ta": {"count": 11, "shortest_Å": 2.99, "mean_Å": 3.27}}, "charge_e": 2.04, "volume_Å³": 12.0, "moment_μB": 0.0}, "at_the_top": {"neighbours": {"N": {"count": 2, "shortest_Å": 2.11, "mean_Å": 2.25}, "O": {"count": 4, "shortest_Å": 2.05, "mean_Å": 2.19}, "Ta": {"count": 8, "shortest_Å": 2.76, "mean_Å": 3.3}}, "charge_e": 2.37, "volume_Å³": 11.2, "moment_μB": 0.0, "atoms_near": "O -0.58 0.90 -1.75; O 0.24 1.86 0.86; O 1.58 -0.39 1.30; N -0.04 -2.08 -0.36; N -2.34 0.39 0.10; O 1.49 -0.79 -1.93; Ta -0.82 -1.19 -2.35; Ta -1.88 2.05 1.39; O 2.11 2.03 -1.06; Ta 0.24 -0.27 3.10; Ta 0.92 -2.81 1.40; N -0.88 -2.02 2.46; Ta -2.41 1.75 -1.44; Ta 0.50 3.21 -0.80; N -1.81 0.56 2.90"}, "moving_most_across_the_top": "the guest", "at_the_end": {"neighbours": {"N": {"count": 1, "shortest_Å": 2.47, "mean_Å": 2.47}, "O": {"count": 6, "shortest_Å": 2.0, "mean_Å": 2.11}, "Ta": {"count": 9, "shortest_Å": 3.05, "mean_Å": 3.43}}, "charge_e": 2.65, "volume_Å³": 9.8, "moment_μB": 0.0}, "jump_Å": 3.35, "neighbours_left_behind": 12, "other_atoms_that_moved_over_1_Å": [], "band": [[0.0, 0.0], [0.1, 0.22], [0.4, 0.36], [1.1, 0.5], [0.77], [1.3, 0.83], [2.0], [2.7, 0.15], [3.1, -0.36], [3.3, -0.47], [3.4, -0.62]], "moved_with_spin": false, "rise_in_the_cell's_pressure_from_start_to_top_GPa": 1.8, "estimated_change_at_a_relaxed_volume_eV": {"barrier": 0.0}}}, {"hop": 2, "cell": 1, "between_sites_of": "Ta", "barrier_eV": {"r²SCAN": 1.04, "PBEsol": 1.14, "RPBE": 0.9}, "end_over_start_eV": {"r²SCAN": -1.47, "PBEsol": -1.39, "RPBE": -1.31}, "substitution_energy_eV": {"r²SCAN": -0.41, "PBEsol": -0.43, "RPBE": -0.33}, "binding_to_the_vacancy_eV": {"r²SCAN": 0.13, "PBEsol": 0.09, "RPBE": -0.09}, "activation_over_the_host's_own_atom_eV": {"r²SCAN": -0.82, "PBEsol": -0.77, "RPBE": -0.77}, "barrier_of_the_host's_own_atom_eV": {"r²SCAN": 1.73, "PBEsol": 1.81, "RPBE": 1.76}, "vacancy's_formation_energy_with_no_guest_eV": {"r²SCAN": 1.15, "PBEsol": 1.38, "RPBE": 0.66}, "log10_of_the_hop's_rate_per_s": {"100 °C": {"r²SCAN": -1.1, "PBEsol": -2.5, "RPBE": 0.7, "spread": 3.2}, "400 °C": {"r²SCAN": 5.4, "PBEsol": 4.6, "RPBE": 6.4, "spread": 1.8}}, "in_r²SCAN": {"with_no_vacancy": {"distance_from_the_site_Å": 0.0, "neighbours": {"N": {"count": 3, "shortest_Å": 2.14, "mean_Å": 2.24}, "Ta": {"count": 11, "shortest_Å": 2.84, "mean_Å": 3.06}}, "charge_e": 1.35, "volume_Å³": 13.6, "moment_μB": 0.0}, "at_the_start": {"neighbours": {"N": {"count": 3, "shortest_Å": 2.05, "mean_Å": 2.31}, "Ta": {"count": 11, "shortest_Å": 2.83, "mean_Å": 3.14}}, "charge_e": 1.47, "volume_Å³": 14.3, "moment_μB": 0.0}, "at_the_top": {"neighbours": {"N": {"count": 2, "shortest_Å": 2.03, "mean_Å": 2.04}, "Ta": {"count": 12, "shortest_Å": 2.76, "mean_Å": 3.46}}, "charge_e": 1.59, "volume_Å³": 16.9, "moment_μB": 0.0}, "moving_most_across_the_top": "the guest", "at_the_end": {"neighbours": {"N": {"count": 5, "shortest_Å": 2.09, "mean_Å": 2.22}, "Ta": {"count": 12, "shortest_Å": 2.97, "mean_Å": 3.24}}, "charge_e": 2.05, "volume_Å³": 11.7, "moment_μB": 0.0}, "jump_Å": 2.5, "neighbours_left_behind": 8, "other_atoms_that_moved_over_1_Å": [], "band": [[0.0, 0.0], [0.0, 0.04], [0.1, 0.14], [0.2, 0.23], [0.6, 0.71], [1.1, 1.04], [1.6, 0.79], [2.1, 0.02], [2.4, -0.68], [2.5, -1.27], [2.5, -1.37]], "moved_with_spin": false, "rise_in_the_cell's_pressure_from_start_to_top_GPa": 1.31, "estimated_change_at_a_relaxed_volume_eV": {"barrier": 0.0}}}, {"hop": 3, "cell": 2, "between_sites_of": "Ta", "barrier_eV": {"r²SCAN": 0.32, "PBEsol": 0.14, "RPBE": 0.24}, "end_over_start_eV": {"r²SCAN": -0.63, "PBEsol": -0.61, "RPBE": -0.55}, "substitution_energy_eV": {"r²SCAN": -0.81, "PBEsol": -0.67, "RPBE": -0.68}, "binding_to_the_vacancy_eV": {"r²SCAN": 0.35, "PBEsol": 0.27, "RPBE": 0.26}, "activation_over_the_host's_own_atom_eV": {"r²SCAN": -0.76, "PBEsol": -0.75, "RPBE": -0.76}, "barrier_of_the_host's_own_atom_eV": {"r²SCAN": 0.73, "PBEsol": 0.62, "RPBE": 0.75}, "vacancy's_formation_energy_with_no_guest_eV": {"r²SCAN": 0.76, "PBEsol": 0.92, "RPBE": 0.44}, "log10_of_the_hop's_rate_per_s": {"100 °C": {"r²SCAN": 8.6, "PBEsol": 11.0, "RPBE": 9.6, "spread": 2.4}, "400 °C": {"r²SCAN": 10.8, "PBEsol": 12.1, "RPBE": 11.3, "spread": 1.3}}, "in_r²SCAN": {"with_no_vacancy": {"distance_from_the_site_Å": 0.1, "neighbours": {"N": {"count": 3, "shortest_Å": 2.08, "mean_Å": 2.19}, "O": {"count": 2, "shortest_Å": 2.14, "mean_Å": 2.26}, "Ta": {"count": 8, "shortest_Å": 2.76, "mean_Å": 2.98}}, "charge_e": 1.8, "volume_Å³": 11.7, "moment_μB": 0.0}, "at_the_start": {"neighbours": {"N": {"count": 3, "shortest_Å": 2.04, "mean_Å": 2.07}, "O": {"count": 2, "shortest_Å": 2.66, "mean_Å": 2.67}, "Ta": {"count": 11, "shortest_Å": 2.91, "mean_Å": 3.35}}, "charge_e": 1.98, "volume_Å³": 13.3, "moment_μB": 0.0}, "at_the_top": {"neighbours": {"N": {"count": 3, "shortest_Å": 2.0, "mean_Å": 2.11}, "O": {"count": 1, "shortest_Å": 2.54, "mean_Å": 2.54}, "Ta": {"count": 10, "shortest_Å": 2.94, "mean_Å": 3.35}}, "charge_e": 2.0, "volume_Å³": 13.1, "moment_μB": 0.0}, "moving_most_across_the_top": "the guest", "at_the_end": {"neighbours": {"N": {"count": 5, "shortest_Å": 2.1, "mean_Å": 2.32}, "O": {"count": 1, "shortest_Å": 2.11, "mean_Å": 2.11}, "Ta": {"count": 12, "shortest_Å": 3.02, "mean_Å": 3.35}}, "charge_e": 2.11, "volume_Å³": 12.0, "moment_μB": 0.0}, "jump_Å": 1.74, "neighbours_left_behind": 6, "other_atoms_that_moved_over_1_Å": [], "band": [[0.0, 0.0], [0.1, 0.04], [0.4, 0.19], [0.8, 0.36], [1.3, -0.09], [1.6, -0.48], [1.7, -0.66]], "moved_with_spin": false, "rise_in_the_cell's_pressure_from_start_to_top_GPa": -0.05, "estimated_change_at_a_relaxed_volume_eV": {"barrier": 0.0}}}, {"hop": 4, "cell": 3, "between_sites_of": "Ta", "no_binding": "The guest's places with and without the vacancy are 1.0 Å apart, so the difference between two sites might count as binding.", "barrier_eV": {"r²SCAN": 1.04, "PBEsol": 0.99, "RPBE": 1.13}, "substitution_energy_eV": {"r²SCAN": -0.59, "PBEsol": -0.53, "RPBE": -0.48}, "barrier_of_the_host's_own_atom_eV": {"r²SCAN": 1.41, "PBEsol": 1.34, "RPBE": 1.49}, "vacancy's_formation_energy_with_no_guest_eV": {"r²SCAN": -0.07, "PBEsol": 0.82, "RPBE": -0.15}, "log10_of_the_hop's_rate_per_s": {"100 °C": {"PBEsol": -0.5, "RPBE": -2.4}, "400 °C": {"r²SCAN": 5.3, "PBEsol": 5.7, "RPBE": 4.7, "spread": 1.0}}, "in_r²SCAN": {"with_no_vacancy": {"distance_from_the_site_Å": 0.2, "neighbours": {"N": {"count": 5, "shortest_Å": 2.14, "mean_Å": 2.34}, "O": {"count": 1, "shortest_Å": 2.3, "mean_Å": 2.3}, "Ta": {"count": 12, "shortest_Å": 2.81, "mean_Å": 3.18}}, "charge_e": 1.78, "volume_Å³": 11.3, "moment_μB": 0.0, "cell's_moment_μB": 0.3}, "at_the_start": {"neighbours": {"N": {"count": 3, "shortest_Å": 2.06, "mean_Å": 2.15}, "O": {"count": 1, "shortest_Å": 2.02, "mean_Å": 2.02}, "Ta": {"count": 11, "shortest_Å": 3.01, "mean_Å": 3.35}}, "charge_e": 2.07, "volume_Å³": 12.3, "moment_μB": 0.0, "atoms_near": "O 0.75 -1.79 0.57; N 1.57 1.28 0.39; N -2.08 0.16 0.49; N -0.50 -0.93 -1.98; Ta -0.88 -2.69 -1.03; Ta -2.62 -0.18 -1.50; Ta 1.13 1.54 2.36; Ta 1.30 2.37 -1.41; N -0.29 3.08 -0.21; Ta -1.75 0.69 2.48; O -1.48 -1.41 2.36; Ta 0.61 -1.60 2.74; N -0.61 1.95 -2.60; Ta -2.81 -1.87 0.79; Ta 0.50 0.43 -3.42"}, "at_the_top": {"neighbours": {"N": {"count": 3, "shortest_Å": 2.03, "mean_Å": 2.32}, "O": {"count": 1, "shortest_Å": 2.01, "mean_Å": 2.01}, "Ta": {"count": 11, "shortest_Å": 2.95, "mean_Å": 3.32}}, "charge_e": 1.86, "volume_Å³": 14.4, "moment_μB": 0.0}, "moving_most_across_the_top": "the guest", "jump_Å": 1.68, "neighbours_left_behind": 5, "other_atoms_that_moved_over_1_Å": ["N 1.2"], "band": [[0.0, 0.0], [0.3, 0.23], [0.4, 0.74], [0.2, 0.67], [0.3, 0.76], [0.8, 0.98], [1.4, 0.62], [1.7, 0.16], [1.7, 0.29], [1.7, 0.43], [1.7, 0.37]], "band's_warnings": ["neb_end_point"], "moved_with_spin": false, "rise_in_the_cell's_pressure_from_start_to_top_GPa": -0.44, "estimated_change_at_a_relaxed_volume_eV": {"barrier": -0.01}}}], "run_times": ["r²SCAN relaxations and elastic bands in our DFT code, for a hop into a vacancy, 4 runs (111 atoms): 40 to 63 s each on one H200.", "searches for lower electronic states, and single points in r²SCAN, PBEsol and RPBE, in our DFT code, 6 runs (111 to 112 atoms): 53 to 161 s each on one H200.", "a search for paths on the learned potential PET-MAD-S 1.6, 4 runs (111 atoms): 540 to 1,015 s each on 4 vCPUs (AMD EPYC, Intel Xeon).", "r²SCAN relaxations and elastic bands in our DFT code, for a hop into a vacancy, 4 runs (111 atoms): 36 to 71 s each on one H100.", "searches for lower electronic states, and single points in r²SCAN, PBEsol and RPBE, in our DFT code, 9 runs (111 to 112 atoms): 51 to 163 s each on one H100.", "r²SCAN relaxations in our DFT code, of a guest on the host's site, 4 runs (112 atoms): 308 to 549 s each on 8 vCPUs (AMD EPYC, Intel Xeon).", "r²SCAN relaxation of an element's crystal in our DFT code, 2 runs (1 to 2 atoms): 19 to 45 s each on 8 vCPUs (AMD EPYC).", "PBEsol relaxation of an element's crystal in our DFT code, 2 runs (1 to 2 atoms): 14 to 43 s each on 8 vCPUs (AMD EPYC, Intel Xeon).", "RPBE relaxation of an element's crystal in our DFT code, 2 runs (1 to 2 atoms): 14 to 94 s each on 8 vCPUs (AMD EPYC, Intel Xeon)."]}